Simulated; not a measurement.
{"formula": "SmCu2Ge2", "space_group": "I4/mmm", "property": "surface energy and work function", "of": {"face": "(0 0 1)", "terminations": ["Sm, with Ge at 1.24 Å beneath it as cut", "Ge, with 2 Cu at 1.31 Å beneath it as cut"]}, "method": {"name": "r²SCAN on a slab", "program": "our DFT code", "known_error": "In our r²SCAN tests, work functions were 0.2 eV too low on average and up to 0.7 (37 faces of 16 crystals), and five elements' mean surface energies within 21% of measurement; compounds' are untested."}, "notes": ["The surface stress is rough: in our test on one face of a metal, it went from 0.8 to 1.9 N/m with the mesh and the thickness.", "The cut breaks 23.9 Sm–Cu (3.27 Å), 23.9 Sm–Ge (3.15 Å) and 6.0 Ge–Ge (2.49 Å) bonds per nm², for the two new faces together.", "The slab's two sides differ, so its energy and stress are their means, and any pair of numbers is in the order of the terminations.", "The slab is bare and stoichiometric. A learned potential (PET-OMat) chose its cut and starting positions, from which r²SCAN relaxed it, with its middle held. A reconstruction may have been missed, and no other thickness was tried.", "The remaining notes are on the crystal's structure and ground state.", "Sm is calculated as trivalent, with its 4f electrons held in the core, so their moment and levels are left out. Its PAW file is pslibrary's, regenerated with an added f projector that was set by agreement with VASP."], "caution": "Some of these results are doubtful; see the notes after them.", "values": {"mean_surface_energy_J_per_m2": 1.57, "work_function_eV": [2.3, 4.77], "mean_tensile_surface_stress_averaged_over_directions_N_per_m": -0.3, "outer_atoms_move_out_from_slab_middle_A": [{"Sm": -0.42}, {"Ge": -0.11}]}, "structure": {"cell": {"a": 4.091, "c": 10.205}, "sites": [["Sm", "2a", 0, 0, 0], ["Cu", "4d", 0, 0.5, 0.25], ["Ge", "4e", 0, 0, 0.3782]], "relaxed_in": "r²SCAN", "starting_structure": "a calculated one from the Materials Project", "slab": {"atoms": 15, "thickness_A": 15.3, "surface_cell": {"a": 4.09, "b": 4.09, "gamma": 90.0}}}, "ground_state": {"method": "r²SCAN", "program": "our DFT code", "energy_above_hull_meV_per_atom": 0, "magnetic_order_without_4f_moments": "none"}, "notes_on_the_results": {"notes": ["The final run, on a finer mesh than the relaxation's, leaves forces of up to 0.08 eV/Å, so the moves are rough.", "Another cut of this face gives 1.53 J/m².", "The remaining notes are on the crystal's structure and ground state.", "Learned potentials relaxed some other structures of this formula and put them higher, and DFT didn't calculate them, so one may still be lower."]}, "run_times": {"this_property": ["The learned potential PET-OMat, first guess at the structure, which DFT may not use (5 atoms): 8 s on 4 vCPUs (Intel Xeon).", "The learned potential PET-OMat, screening and relaxations of candidate slabs, 3 runs (at most 112 atoms): from 32 s (1 face) to 1.9 min (13 faces) on 16 vCPUs, summing to 3.2 min.", "Our DFT code, r²SCAN relaxation in a fixed cell (30 atoms, 45 k-points, cell with vacuum, 5 steps): 2.5 min on 4 vCPUs (AMD EPYC 9R45).", "Our DFT code, r²SCAN relaxation in a fixed cell, 4 runs (cell with vacuum): from 18 s (15 atoms, 81 k-points, 4 steps) to 2.6 min (40 atoms, 35 k-points, 5 steps) on 16 vCPUs, summing to 4.3 min.", "Our DFT code, r²SCAN single point, 5 runs: from 57 s (10 atoms, 1,274 k-points) to 3.4 min (40 atoms, 70 k-points, cell with vacuum) on 16 vCPUs, summing to 9.8 min.", "Our DFT code, r²SCAN single point, 5 runs: from 66 s (5 atoms, 2,548 k-points) to 2.9 min (5 atoms, 2,450 k-points) on 4 vCPUs (Intel Xeon), summing to 8.7 min.", "Together these used 5.4 vCPU-hours.", "These runs were for 5 cuts of its faces together."]}}